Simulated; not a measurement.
{"formula": "SrPbO3", "space_group": "Pnma", "property": "Seebeck coefficient against doping and temperature", "of": {"carriers": "holes"}, "method": {"name": "Boltzmann equation at a constant relaxation time, on r²SCAN's bands with spin–orbit coupling", "program": "The DFT code and BoltzTraP2 26.3.1", "known_error": "In our tests on 18 doped crystals with gaps under 1 eV in r²SCAN, it missed 76 measured coefficients by 24 μV/K in the median, and nine in ten by under 100. Our checks add no k-points between the lines that a note describes, so a value can occasionally be off by several times what they show, above all where many bands cross near an edge, as in a supercell."}, "notes": ["Each mass is that of one parabolic band with as many holes and the same conductivity or Seebeck coefficient. Those are of the holes alone, and count the undoped crystal's own among them.", "The values without an axis are for grains of all orientations side by side.", "While one sign of carrier conducts, the coefficient depends on how the relaxation time changes with energy, and not on its length. The second set of values has scattering in proportion to the density of states, which in doped crystals missed measurements by more, nearly always falling short, and sometimes had the wrong sign.", "Doping only moves the Fermi level in the static crystal's bands, which is crude at 10²¹ per cm³. Phonon drag and polarons are left out, and whether the crystal can be so doped or so heated isn't calculated."], "caution": "Some of these results are doubtful; see the notes after them.", "values": {"net_doping_per_cm3": [1e+18, 1e+19, 1e+20, 1e+21], "seebeck_coefficient_microvolt_per_K": {"300 K": [667, 469, 279, 111], "600 K": [760, 562, 365, 176], "900 K": [208, 594, 410, 215]}, "seebeck_coefficient_with_scattering_by_density_of_states_microvolt_per_K": {"300 K": [552, 356, 176, 63], "600 K": [671, 482, 287, 112], "900 K": [-557, 328, 343, 156]}, "seebeck_coefficient_by_axis_microvolt_per_K": {"a": {"300 K": [644, 447, 260, 106], "600 K": [751, 554, 357, 172], "900 K": [201, 589, 405, 211]}, "b": {"300 K": [720, 521, 319, 117], "600 K": [773, 575, 376, 179], "900 K": [186, 599, 416, 219]}, "c": {"300 K": [662, 464, 276, 112], "600 K": [760, 562, 365, 177], "900 K": [243, 595, 410, 215]}}, "conductivity_over_relaxation_time_1e18_per_ohm_m_s": {"300 K": [0.024, 0.24, 2.3, 20], "600 K": [0.017, 0.17, 1.7, 15], "900 K": [0.024, 0.12, 1.2, 11]}, "conductivity_over_relaxation_time_by_axis_1e18_per_ohm_m_s": {"a": {"300 K": [0.034, 0.34, 3.1, 24], "600 K": [0.022, 0.22, 2.1, 18], "900 K": [0.03, 0.15, 1.5, 13]}, "b": {"300 K": [0.016, 0.16, 1.7, 18], "600 K": [0.015, 0.15, 1.5, 14], "900 K": [0.022, 0.11, 1.1, 10]}, "c": {"300 K": [0.022, 0.22, 2.1, 18], "600 K": [0.016, 0.16, 1.5, 14], "900 K": [0.021, 0.11, 1.1, 10]}}, "undoped_seebeck_coefficient_microvolt_per_K": {"600 K": -348, "900 K": -312}, "undoped_seebeck_coefficient_with_scattering_by_density_of_states_microvolt_per_K": {"600 K": -827, "900 K": -564}, "undoped_seebeck_coefficient_by_axis_microvolt_per_K": {"a": {"600 K": -348, "900 K": -314}, "b": {"600 K": -393, "900 K": -328}, "c": {"600 K": -299, "900 K": -289}}, "undoped_conductivity_over_relaxation_time_1e18_per_ohm_m_s": {"600 K": 0.00063, "900 K": 0.029}, "undoped_conductivity_over_relaxation_time_by_axis_1e18_per_ohm_m_s": {"a": {"600 K": 0.00078, "900 K": 0.035}, "b": {"600 K": 0.00059, "900 K": 0.027}, "c": {"600 K": 0.00052, "900 K": 0.024}}, "undoped_carriers_of_each_sign_per_cm3": {"600 K": 9800000000000000.0, "900 K": 5e+17}, "fermi_level_below_the_valence_band_top_eV": {"300 K": [-0.12, -0.06, 0.0, 0.09], "600 K": [-0.33, -0.21, -0.09, 0.05], "900 K": [-0.54, -0.38, -0.2, -0.01]}, "conductivity_mass_in_electron_masses": {"300 K": [1.2, 1.2, 1.2, 1.4], "600 K": [1.6, 1.6, 1.6, 1.8], "900 K": [2.3, 2.3, 2.3, 2.5]}, "seebeck_mass_in_electron_masses": {"300 K": [3.8, 3.8, 4.0, 4.1], "600 K": [4.0, 4.0, 4.0, 3.9], "900 K": [3.8, 3.8, 3.7, 3.6]}, "highest_power_factor_over_relaxation_time_1e10_W_per_m_K2_s": {"300 K": 27, "600 K": 47, "900 K": 51}, "doping_at_that_power_factor_per_cm3": {"300 K": 5e+20, "600 K": 1e+21, "900 K": 1e+21}, "seebeck_coefficient_at_that_power_factor_microvolt_per_K": {"300 K": 156, "600 K": 178, "900 K": 215}, "gap_of_these_bands_eV": 0.99}, "structure": {"cell": {"a": 6.013, "b": 8.355, "c": 5.876}, "sites": [["Sr", "4c", 0.0491, 0.25, 0.4875], ["Pb", "4a", 0, 0, 0], ["O", "4c", 0.4639, 0.25, 0.597], ["O", "8d", 0.2045, 0.5511, 0.7016]], "relaxed_in": "r²SCAN", "starting_structure": "a measured one from the Crystallography Open Database"}, "ground_state": {"method": "r²SCAN", "program": "dft", "energy_above_hull_meV_per_atom": 0, "magnetic_order": "none"}, "notes_on_the_results": {"notes": ["The undoped crystal's own electrons and holes change the coefficient by 10 μV/K or more up to 10¹⁹ per cm³ at 900 K, and the second set's often at heavier doping and lower temperature too. Those values hang on the gap, and on giving electrons and holes the same relaxation time. r²SCAN usually makes a gap too narrow.", "The bands have a gap of 0.99 eV, against a gap of 1.00 eV without spin–orbit coupling.", "Within 0.3 eV of their top, the valence bands have maxima at Γ (one valley), at the zone-boundary point k = (0.5, 0, 0.5) (one valley, shared by 2 bands, 0.04 eV lower), at the zone-boundary point k = (0, 0.5, 0) (one valley, 0.04 eV lower), at Γ (one valley, 0.11 eV lower) and further off at other points. Here k is in the reciprocal axes of the conventional cell. Valleys with a barrier of under 15 meV between them count as one. Where two bands cross, the interpolation can make the crossing look like a valley.", "The sums count the calculated bands' states within 1.2 eV of the band edges, with BoltzTraP2's limit on the Fermi function's argument (fd._FD_XMAX) set to 60. For the second set, our script finds the mean squared velocity at each energy in bins of 0.005 meV, on up to eight randomly shifted k-meshes.", "BoltzTraP2 interpolated the bands from 427 k-points that symmetry leaves distinct, and misses further points near the edges by about 1 meV. The crystal's lattice planes lie up to 8.4 Å apart, so each k-point near a band edge was put on a line of 16 across the zone, at right angles to those planes. As a check, the sums were repeated with lines of half as many, and with a Fourier series that is smoother from one line to the next, each time with other random shifts. That changes the given tables of Seebeck coefficients and conductivities by 5% or less, with a coefficient's size taken as at least 86 μV/K and at most 500.", "The undoped values hang on the gap, and the coefficient above all on the assumption that electrons and holes have the same relaxation time. At 600 K they hold only for a perfect crystal, since a real one's defects can outnumber so few carriers. At 300 K so few carriers cross the gap that they aren't given.", "The highest power factor is sought among the dopings of 10¹⁷ to 10²¹ per cm³ that give the coefficient the carriers' own sign, and leave the Fermi level within 0.5 eV of the gap. At 900 K it is still rising at one of those limits.", "The remaining notes are on the crystal's structure and ground state.", "Learned potentials relaxed some other structures of this formula and put them higher, and DFT didn't calculate them, so one may still be lower.", "At its size, the gap in r²SCAN is typically 20 to 40% too narrow, by our tests, and can be under half the real one."]}, "run_times": {"this_property": ["r²SCAN+SOC single point with band energies, 3 runs (20 atoms, 36 k-points): from 19 s (bands at 14 k-points) to 85 s (bands at 109 k-points) on 16 vCPUs (Intel Xeon), summing to 2.8 min.", "r²SCAN+SOC single point with band energies, 2 runs (20 atoms, 36 k-points, bands at 153 k-points): 97 s to 1.7 min each on 16 vCPUs (Intel Xeon).", "BoltzTraP2, band interpolation and Boltzmann transport, 3 runs (20 atoms, 20 bands): from 14 s (427 irreducible k-points) to 16 s (263 irreducible k-points) on 4 vCPUs (AMD EPYC), summing to 46 s.", "BoltzTraP2, band interpolation and search for valleys (20 atoms, 20 bands, 127 irreducible k-points): 2 s on 4 vCPUs (AMD EPYC).", "Together these used 1.7 vCPU-hours."]}}